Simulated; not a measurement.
{"formula": "ErRh4B4", "space_group": "I4_1/acd", "property": "optical response and colour of a metal", "method": {"name": "r²SCAN", "program": "our DFT code", "known_error": "In our tests on 21 metals, its reflectance near 633 nm missed the measured one by 4 percentage points in the median, but by 19 to 28 in copper, TiN and AuAl₂, and in an earlier test by 38 in VN."}, "notes": ["The spectrum is that of independent particles, without local fields or spin–orbit coupling. The free electrons' damping isn't calculated, but taken as 0.1 eV. The transitions between bands are smeared by 0.1 eV, and their lifetimes, which would smooth peaks and dips, are left out.", "A reflectance is a flat surface's at normal incidence, and the colour is that of its mirror reflection in daylight. They and ε are means over polarisations. The film is free-standing and has that mean ε, and the sunlight is AM1.5G. The sphere is far smaller than the wavelength, and a value for a range is a mean over photon energy.", "The 4f electrons of Er are held in the core, so every transition from or to them is missing.", "The lowest plasmon is taken as the first energy at which ε₁ rises through zero with an ε₂ under 2, or under 5 if that zero is sharp. The strongest peak of energy loss can lie far higher. Over 8 eV ε₁ often grazes zero, so the plasmon can be many eV wide, and another zero could have counted. Its energy hasn't been tested against measurement.", "The remaining notes are on the crystal's structure and ground state.", "A real form can lie above another if it is made at high pressure or temperature. DFT can also misrank two forms, as r²SCAN puts rutile above anatase, and hcp Co above bcc.", "Er is calculated as trivalent, with its 4f electrons held in the core, so their moment and levels are left out. Its PAW file is pslibrary's, regenerated with an added f projector that was set by agreement with VASP."], "caution": "The crystal's structure or ground state is in some doubt; see the notes after the results.", "values": {"unscreened_plasma_energy_of_free_electrons_eV": 2.4, "least_unscreened_plasma_energy_over_polarisations_eV": 2.26, "polarisation_of_plasmon_and_onset": "none, as they are those of the mean ε", "lowest_plasmon_eV": 21.38, "interband_onset_eV": null, "reflectance_percent": {"450 nm": 52, "550 nm": 54, "633 nm": 52, "650 nm": 52}, "permittivity_at_633_nm": {"ε1": 3.8, "ε2": 21}, "interband_ε2": {"0.5 eV": 87, "0.75 eV": 46, "1 eV": 25, "1.25 eV": 22, "1.5 eV": 26, "2 eV": 21, "3 eV": 14, "5 eV": 7.8}, "colour_CIELAB": {"L*": 78, "a*": -1, "b*": 1, "C*": 2}, "sunlight_absorbed_by_an_opaque_piece_percent": 44, "daylight_through_a_10_nm_film_percent": 21, "width_of_hyperbolic_range_eV": 0.0, "absorption_of_a_small_sphere_in_water_um2_per_um3": {"400 to 700 nm": 14, "700 to 1350 nm": 5.6}, "mean_interband_ε2_from_800_to_2500_nm": 36}, "structure": {"origin_choice": 2, "cell": {"a": 7.481, "c": 14.802}, "sites": [["Er", "8b", 0, 0.25, 0.125], ["Rh", "32g", 0.1161, 0.0969, 0.4385], ["B", "32g", 0.1395, 0.0802, 0.2932]], "relaxed_in": "r²SCAN", "starting_structure": "a measured one from the Crystallography Open Database"}, "ground_state": {"method": "r²SCAN", "program": "our DFT code", "energy_above_hull_meV_per_atom": 21, "magnetic_order_without_4f_moments": "none"}, "notes_on_the_results": {"notes": ["The free electrons' plasma energy is 2.40 eV (2.5 across c and 2.3 along c). The mean ε₁ first rises through zero at 1.15 eV, but with an ε₂ of 22 that is too damped to count as a plasmon. The lowest zero that is sharp, or has little loss, is the plasmon at 21.38 eV.", "The mean ε₂ of the transitions between bands is already over 1 at 0.3 eV, the lowest energy that is looked at, so no onset is given. A clear window, in which it stays under 1 just above the plasmon, is looked for only where the plasmon lies under 5 eV.", "At 633 nm, depending on the polarisation, it reflects 51% across c and 54% along c, a contrast of 3 points.", "The absorption of a small sphere of it in water has no strong, clear peak between 0.5 and 5 eV, but rises to 46 μm² per μm³ by 5 eV. The sphere's plasmon needs ε₁ near −3.5 and a small ε₂.", "From 3.58 eV to 3.97 eV, ε₁ is negative for one polarisation and positive for another, and that is the widest of several such stretches. But to count as hyperbolic it has to be larger in size than ε₂ in both, and no such range is 0.05 eV wide. Within that stretch it comes nearest at 3.84 eV, where ε is −0.80 + 8.7i across c and 0.77 + 9.2i along c.", "The remaining notes are on the crystal's structure and ground state.", "Another structure of this formula, one from the Materials Project in space group Ccce, lies 6 meV per atom below the crystal."]}, "run_times": {"this_property": ["Our DFT code, r²SCAN single point with independent-particle optics (36 atoms, 147 k-points, 418 bands, k·p interpolation between the k-points): 2.9 min on 16 vCPUs (Intel Xeon)."]}}